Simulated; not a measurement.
{"formula": "Ag3Ga2Al2", "space_group": "C2/m", "property": "plasma frequency and Fermi velocity", "method": {"name": "r²SCAN", "program": "The DFT code and BoltzTraP2 26.3.1", "known_error": "In our tests on 28 metals, its plasma frequencies missed the measured ones by 13% in the median and were mostly too high, most of all in the magnets Fe and FeSn, at 1.7 and 2.6 times the measured."}, "notes": ["BoltzTraP2 interpolated the bands from 1234 irreducible k-points. The sums over the Fermi surface are at 300 K, without spin–orbit coupling. The plasma frequency is Drude's, unscreened. All electrons are taken to have one mean free path λ, which isn't calculated. Correlations that make electrons heavier are left out."], "values": {"plasma_frequency_eV": 5.92, "rms_fermi_velocity_1e5_m_per_s": 10.8, "resistivity_times_mean_free_path_1e-16_ohm_m2": 15.9, "lowest_plasma_frequency_eV": 5.19, "highest_plasma_frequency_eV": 6.8, "resistivity_times_mean_free_path_along_best_axis_1e-16_ohm_m2": 12.7, "resistivity_times_mean_free_path_along_worst_axis_1e-16_ohm_m2": 19.5}, "structure": {"cell": {"a": 12.139, "b": 4.402, "c": 5.131, "beta": 114.2}, "sites": [["Ag", "2a", 0, 0, 0], ["Ag", "4i", 0.2585, 0, 0.3365], ["Ga", "4i", 0.1147, 0, 0.6519], ["Al", "4i", 0.3749, 0, 0.9863]], "relaxed_in": "r²SCAN", "starting_structure": "a calculated one from the Alexandria database"}, "ground_state": {"method": "r²SCAN", "program": "dft", "energy_above_hull_meV_per_atom": 75, "magnetic_order": "none"}, "notes_on_the_results": {"notes": ["The plasma frequency is 6.80 eV along b, 5.66 at 20° from [10−1] and 5.19 at 27° from [101], with a root mean square of 5.92. On their own k-mesh, these sums have 0.21 states per eV and atom at the Fermi level.", "The resistivity times λ is 12.7 × 10⁻¹⁶ Ω m² along b, 16.9 at 19° from [10−1] and 19.5 at 27° from [101], with a harmonic mean of 15.9."]}, "run_times": {"this_property": ["r²SCAN single point with band energies, 5 runs (7 atoms, 384 k-points): from 8 s (bands at 320 k-points) to 16 s (bands at 1,234 k-points) on 16 vCPUs (AMD EPYC), summing to 54 s.", "BoltzTraP2, band interpolation and Boltzmann transport, 3 runs (7 atoms): from 8 s (4 bands, 440 irreducible k-points) to 16 s (5 bands, 1,234 irreducible k-points) on 4 vCPUs (AMD EPYC), summing to 34 s.", "Together these used 17 vCPU-minutes."]}}